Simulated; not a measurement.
{"formula": "SrPdPt2O6", "space_group": "Cmmm", "property": "refractive index and optical absorption", "method": {"name": "r²SCAN by independent particles, moved to HSE06's gap, without excitons, local fields, phonons or spin–orbit coupling", "program": "dft", "known_error": "In our tests on 54 crystals with direct gaps over 1.2 eV, it missed the refractive index measured below the gap by 3% on average, while Abbe numbers were about a quarter too high, and absorption near the edge was often only half the measured."}, "notes": ["The onsets share the error of HSE06's gap. We have no test on such crystals, and in our tests on nine compounds of Pd, Pt or Ir without moments, none an oxide, fluoride or chloride, HSE06 missed the measured gap by 0.3 eV on average, either way.", "Coordinates of k are in the reciprocal axes of the conventional cell."], "caution": "Some of these results are doubtful; see the notes after them.", "structure": {"cell": {"a": 7.347, "b": 10.41, "c": 3.219}, "sites": [["Sr", "2a", 0, 0, 0], ["Pd", "2b", 0.5, 0, 0], ["Pt", "4f", 0.25, 0.25, 0.5], ["O", "4j", 0, 0.1731, 0.5], ["O", "8p", 0.202, 0.3676, 0]], "relaxed_in": "r²SCAN", "starting_structure": "a guess, made by putting other elements into another crystal's structure, and relaxing or resizing it with learned potentials"}, "values": {"refractive_index_at_long_wavelengths": 2.77, "electronic_permittivity": 7.65, "refractive_index_at_589_nm": 3.11, "refractive_index_at_589_nm_by_polarisation": {"along a": 3.03, "along b": 3.06, "along c": 3.23}, "birefringence_at_long_wavelengths": 0.063, "birefringence_at_589_nm": 0.199, "abbe_number": null, "onset_of_direct_absorption_at_1_per_μm_eV": 1.85, "onset_above_band_gap_eV": 0.22, "onset_of_direct_absorption_at_10_per_μm_eV": 2.61, "direct_absorption_at_589_nm_per_μm": 2.0, "efficiency_of_an_ideal_solar_cell_0.5_μm_thick_by_direct_absorption_percent": 24.0}, "ground_state": {"method": "r²SCAN", "program": "dft", "energy_above_hull_meV_per_atom": 1, "magnetic_order": "none"}, "notes_on_the_results": {"notes": ["Every transition is moved up by 1.24 eV, which makes the least direct gap 1.63 eV, as in HSE06. That is also its band gap.", "The transition across r²SCAN's least direct gap, at the zone-boundary point k = (0, 1, 0.5), is forbidden or nearly so: its Kane energy 2|p|²/m is under 0.01 eV. No transition at that point up to 3.0 eV higher has a mean Kane energy of 1 eV.", "Some polarisation reaches 1 per μm at 1.65 eV, and at 2.27 eV all of them do, a spread of 0.62 eV. By axis, it is first reached at 1.65 eV along a, 1.73 eV along b and 2.27 eV along c. In between, the strongest absorption falls back to 1.4 per μm, at 1.79 eV.", "Up to 9 eV, the mean ε₂, smoothed, has peaks of 6.4 at 3.1 eV, 9.5 at 4.4 eV and 7.4 at 6.9 eV.", "Light of 589 nm lies above the direct gap, so the index there is the real part of a complex one, which we haven't tested and which can change fast with the wavelength. The mean index rises by 0.2674 from 656 to 486 nm, for an Abbe number of 7.9, which doesn't count, since the crystal absorbs at or near those wavelengths.", "Sunlight (AM1.5G) offers 24.8 mA/cm² above the band gap of 1.62 eV, of which a film 500 nm thick on a mirror, with no reflection at its front, absorbs 19.8. With only the radiative loss of a perfect absorber with that gap, a film's efficiency would be 24.0%. That is as uncertain as the absorption near the edge.", "The shift exceeds the gap that it corrects, so the strength of the absorption near the edge is uncertain. If p, d or f levels of Pt form a band edge, spin–orbit coupling mixes them, which can brighten a weak or forbidden transition, though not one that parity forbids, and can shrink the spread between polarisations.", "The remaining notes are on the crystal's structure and ground state.", "In r²SCAN, a gap as narrow as this crystal's is often half the real one, or less."]}, "run_times": {"this_property": ["HSE06 single point with band energies (10 atoms, 150 k-points, bands at 3 k-points): 25 s on 16 vCPUs (AMD EPYC).", "r²SCAN single point with independent-particle optics, 2 runs (10 atoms, 288 k-points): 21 s (1 k-point for the optics, 33 empty bands) and 7.4 min (49 empty bands) on 4 vCPUs (AMD EPYC).", "Together these used 38 vCPU-minutes."]}}